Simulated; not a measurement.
{"film": "amorphous In–Ga–Zn oxide (In:Ga:Zn = 2:1:1)", "defect": "one H in an oxygen vacancy", "series": "Single H atoms in oxygen vacancies in amorphous In–Ga–Zn oxide (In:Ga:Zn = 2:1:1), from site to site", "method": "Plane-wave PAW DFT in our DFT code, at the one k-point (¼, ¼, ¼) and at the film's own fixed lattice. r²SCAN found the structures, with the middle of a smooth cutoff at 330 eV in the searches and then at 540 eV. HSE06, DD-PBE0 and HISS are single points at those structures, at 510 eV. DD-PBE0 has 1/ε∞ = 0.267 of exact exchange, by the film's calculated ε∞, and HISS is a double range-separated hybrid. An even number of electrons was relaxed without spin, and then tested for a lower magnetic state in r²SCAN, but in the hybrids only at saddles with a narrow gap. \"HSE06, relaxed\" is no single point, but has each structure converged again in HSE06. At each charge DFT relaxed starting structures about the site, and for a full shell that stayed there a learned potential proposed more. The lowest form at the site was taken, which needn't be the lowest in the cell. Where hops were searched, it then settled, step by step, into any lower minimum that it reaches with its electrons kept, either over less than 0.2 eV or, if that minimum is no hop away, by a way no higher than its lowest hop. Values are for the settled form unless they say otherwise. Only forms with the H on metal were searched, and a hydroxyl beside trapped electrons may lie lower. Further electrons count as the defect's if a metal within 4.2 Å of the H has a good share of them, so their trap may be a new bond beside it. Some starts at −1 moved metals or an O by 1 to 3 Å to make room for one, and how fast such a form arises is unknown. The learned potential followed up only the first round of those starts, and only where that gave a new or lower form. A formation energy has the Fermi level at the conduction edge, counts O from ½O₂ and H from ½H₂ at rest, and has Kumagai and Oba's correction for a charge's images. A level (q/q′) is the Fermi level at which those charges tie. Levels are counted from the same method's conduction edge in the perfect cell, with its atoms at rest, so a negative one is in the gap and a positive one in the band. That edge is at Γ, from a 2×2×2 mesh. Electrons that spread over more than a quarter of the atoms are the band's, and give no value. Atoms' shares and charges, lengths and harmonic wavenumbers are r²SCAN's. A free energy adds the ideal gas and three modes for each atom that comes or goes, and no other change in the film's vibrations or edges. To see whether the glass itself had relaxed, each full shell's form was undone, with any missing O put back in the best of up to 25 holes. A form one hop away wasn't, and may include such a gain. It's the end of one of the lowest few hops, and others may end lower. In, Ga and Zn count as bonded to O within 2.65, 2.35 and 2.5 Å, and to H within 2.45, 2.2 and 2.25. A bond to O is broken or made if it passes that by 0.15 Å on both sides. Coordinates are in Å from the O, the vacant site, the H or the middle of two H.", "film's_making": "The film is modelled by 8 cubic, periodic and stoichiometric cells of 171 atoms, with no surface and no hydrogen of their own. A learned potential cooled each from a melt, at 10 K/ps from 1,900 to 700 K, at no pressure. r²SCAN relaxed the cells to zero pressure, though a cube keeps a shear stress of about 1 GPa, and aged them: it put a vacancy (neutral, and +2) or a proton at each O, or a hydride beside each metal atom, relaxed, undid that and relaxed again, and kept any form that was over 0.04 eV lower with no O–O or metal–metal bond. A wider search can still find lower ones. A sputtered or ALD film isn't made so, and its structure may differ.", "known_errors": "At 34 sites r²SCAN's search was repeated with twice the effort and another seed. Of their 60 forms, 49 kept their energy within 0.05 eV. Seven came out lower, by up to 0.4 eV (about 30% of r²SCAN's gap), and four higher, by up to 0.75. Forms in five compositions were relaxed again in cells eight times as large, in r²SCAN at the lower cutoff and with no new search. Some bare vacancies then gave their electrons to the band, and fell by 0.4 to 1.5 eV (30% of r²SCAN's gap or more), so the small cell can hold forms that a film wouldn't. They were all three neutral ones whose filled level lay within 0.3 eV of the conduction edge, three of 13 from there to 0.7, and seven of nine at +1 within 0.6, but none of 13 deeper forms. With electrons kept at the defect, 39 levels moved by 0.05 eV (root mean square; 4% of that gap), and 81 formation energies by 0.06, but 20 others, in which more than five atoms move over 0.5 Å, by 0.18 (15%). At the same structures, 16 r²SCAN levels differed in VASP by 0.04 eV, and 40 formation energies by 0.07 (root mean squares; 3 and 5% of the gap). From each method's conduction edge, 29 levels lay on average 0.57 eV higher in r²SCAN than in the RPA with G₀W₀'s edge, and 0.40 higher in HSE06 (19 and 14% of G₀W₀'s gap). DD-PBE0's and HISS's differed from the RPA's by 2 and 5% of it (root mean squares), though their gaps are 17% wider. Those tests were made before starts that rearrange the film were added at −1. With about twice the starts, that form's energy then stayed within 0.05 eV at 11 of 16 sites, fell at two, by up to 0.7 eV (about half of r²SCAN's gap), and rose at three, by up to 0.5. In cells eight times as large, 20 forms with two electrons trapped beside one H were relaxed again too. Five of the nine whose filled level lay over r²SCAN's conduction edge or within 0.3 eV of it gave them to the band, but none of 11 deeper ones. With their electrons kept, their levels moved by 0.05 eV (root mean square; 3% of r²SCAN's gap). ", "lab_check": "We found no measured thermodynamic level or formation energy of this defect in an amorphous film, so those and their trends with composition are unchecked. In crystalline ZnO, r²SCAN makes H on an O site a shallow donor, as is observed. Five of hydrogen's harmonic wavenumbers in crystalline ZnO and In₂O₃ were 5.3% from measured ones in r²SCAN (root mean square, with the stretches' anharmonicity taken out), which just misses our bar of 5%. This defect's two were 8% low and 5% high. HSE06's gap of amorphous InGaZnO₄ is 21% under measured ones, and DD-PBE0's and HISS's are 8 to 9% over.", "cell": {"atoms": "In36 Ga18 Zn18 O99", "side_Å": 13.07, "film's_density_g/cm³": 6.1}, "site": "cell 1, site 74 (In2Zn2), an O that was chosen at random, apart from its cell's others", "that_O_in_the_perfect_film": {"its_metals_(and_how_many_O_each_has)": "Zn at 1.91 Å (4 O), Zn at 1.95 Å (4 O), In at 2.18 Å (6 O), In at 2.28 Å (5 O)", "Bader_charge_e": -1.27, "electron's_potential_energy_over_the_mean_at_O_eV": -0.07, "atoms_within_3.5_Å_xyz": "O 0.00 0.00 0.00; Zn -0.79 -1.69 0.39; Zn 0.05 0.83 1.77; In 1.31 0.04 -1.75; In -1.78 0.74 -1.21; O -1.78 -1.43 -1.43; O -0.17 1.57 -2.26; O -2.63 1.35 0.59; O 1.96 1.31 1.94; O 2.51 1.59 -0.86; O -0.10 -0.66 3.13; O -2.38 -1.59 1.53; O 2.14 -1.98 -1.52; Ga 2.20 2.61 0.64"}, "cell's_gap_eV": {"r²SCAN": 1.39, "HSE06": 2.46, "DD-PBE0": 3.31, "HISS": 3.38, "HSE06, relaxed": 2.52}, "calculated_static_permittivity_in_the_correction": 13.8, "charges": [{"charge": "+1", "starting_structures": "26", "hydrogen_is": "H on metal", "hydrogen": [{"nearest_O_Å": 2.718, "its_metals": "Zn at 1.65 Å (3 O), Zn at 1.81 Å (3 O)", "Bader_charge_e": -0.45}], "from_the_chosen_site_Å": 0.44, "film's_change": {"furthest_move": "O by 0.30 Å", "bonds_made": "1 In–O"}, "atoms_within_3.5_Å_xyz": "H 0.00 0.00 0.00; Zn -0.95 -1.35 0.10; Zn -0.25 1.01 1.48; In 1.15 0.28 -2.25; O 1.67 1.47 1.56; O -1.85 -1.09 -1.72; O -0.30 -0.45 2.85; O -2.55 1.47 0.35; In -2.22 1.05 -1.66; O -0.42 1.76 -2.46; O 2.27 1.72 -1.18; O -2.53 -1.37 1.22; O 1.91 -1.71 -1.88; O 2.60 -1.33 1.36; O -0.46 -3.32 0.23; Ga 1.97 2.81 0.30; Ga 3.16 0.39 1.36; Zn 1.36 -1.48 2.85", "H's_wavenumbers_cm⁻¹": [1440, 922, 616], "formation_energy_eV": {"r²SCAN": 3.03, "HSE06": 3.08, "DD-PBE0": 3.47, "HISS": 3.77, "HSE06, relaxed": 3.1}, "of_which_the_images'_correction_in_r²SCAN_eV": 0.1, "to_add_for_a_free_energy_eV": {"for its O, against 0.2 bar of O₂": {"100 °C": -0.39}, "for its H, against 0.05 bar of H₂": {"100 °C": 0.3}, "note": "Those two gases can't be in equilibrium together. In H₂, water sets a far lower potential for O, which wasn't calculated."}}, {"charge": "0", "starting_structures": "10, of which 8 gave electrons to the conduction band", "hydrogen_is": "H on metal", "hydrogen": [{"nearest_O_Å": 2.534, "its_metals": "Zn at 1.72 Å (4 O), In at 1.87 Å (5 O)", "Bader_charge_e": -0.45}], "trapped_electrons": {"of_the_highest_filled_level": "Ga with 3 O has 23% (and gains 0.44 e), Zn with 3 O has 16% (and gains 0.25 e)", "closest_of_those_metals": "Ga–Zn at 2.75 Å, against 3.01 in the perfect film"}, "from_the_chosen_site_Å": 0.61, "film's_change": {"furthest_move": "O by 2.17 Å", "move_over_0.5_Å": "4 O", "bonds_broken": "4 Ga–O", "bonds_made": "2 In–O, 2 Ga–O and 2 Zn–O"}, "trapped_electrons'_Kohn–Sham_level_eV": {"r²SCAN": -0.33, "HSE06": -0.91, "DD-PBE0": -1.7, "HISS": -1.51, "HSE06, relaxed": -0.91}, "formation_energy_eV": {"r²SCAN": 6.37, "HSE06": 6.44, "DD-PBE0": 6.49, "HISS": 7.01, "HSE06, relaxed": 6.43}}, {"charge": "−1", "starting_structures": "119, of which 83 gave electrons to the conduction band, 2 went to another place or bonding and 3 trapped their charge elsewhere in the film", "hydrogen_is": "H on metal", "hydrogen": [{"nearest_O_Å": 2.579, "its_metals": "Zn at 1.73 Å (4 O), In at 1.89 Å (5 O)", "Bader_charge_e": -0.46}], "trapped_electrons": {"of_the_highest_filled_level": "Ga with 3 O has 22% (and gains 0.73 e), Zn with 3 O has 14% (and gains 0.30 e)", "closest_of_those_metals": "Ga–Zn at 2.39 Å, against 3.12 in the perfect film"}, "from_the_chosen_site_Å": 0.52, "film's_change": {"furthest_move": "O by 0.97 Å", "move_over_0.5_Å": "3 O and 2 Zn", "bonds_broken": "2 Ga–O and 1 Zn–O", "bonds_made": "2 In–O and 2 Zn–O"}, "atoms_within_3.5_Å_xyz": "H 0.00 0.00 0.00; Zn -1.04 -1.21 0.67; In 0.98 0.37 -1.58; O -2.07 -1.02 -1.16; O -0.44 -0.80 2.53; O -0.59 1.93 -1.87; In -2.36 1.13 -1.14; O 1.86 -1.66 -1.39; O 2.15 1.98 -0.77; Zn 0.09 1.15 2.81; O 1.77 1.58 2.05; O -2.87 1.64 0.80; O -0.59 -3.27 0.71; O 0.26 -0.65 -3.35; O 2.59 -1.22 1.91", "H's_wavenumbers_cm⁻¹": [1502, 840, 618], "trapped_electrons'_Kohn–Sham_level_eV": {"r²SCAN": 0.26, "HSE06": -0.13, "DD-PBE0": -0.85, "HISS": -0.47, "HSE06, relaxed": -0.38}, "formation_energy_eV": {"r²SCAN": 5.56, "HSE06": 5.41, "DD-PBE0": 5.12, "HISS": 5.65, "HSE06, relaxed": 5.33}, "of_which_the_images'_correction_in_r²SCAN_eV": 0.09, "to_add_for_a_free_energy_eV": {"for its O, against 0.2 bar of O₂": {"100 °C": -0.39}, "for its H, against 0.05 bar of H₂": {"100 °C": 0.3}, "note": "Those two gases can't be in equilibrium together. In H₂, water sets a far lower potential for O, which wasn't calculated."}}], "level_(+1/−1)_from_the_conduction_edge_eV": {"r²SCAN": 1.27, "HSE06": 1.17, "DD-PBE0": 0.82, "HISS": 0.94, "HSE06, relaxed": 1.12}, "stable_charge_at_the_conduction_edge,_before_any_hop": {"r²SCAN": "+1", "HSE06": "+1", "DD-PBE0": "+1", "HISS": "+1", "HSE06, relaxed": "+1"}, "those_methods_agree_on_it": true, "formation_energy_of_this_site's_vacancy_with_no_H,_before_any_settling_elsewhere,_by_charge_eV": {"+2": {"r²SCAN": 3.51, "HSE06": 3.62, "DD-PBE0": 4.38, "HISS": 4.57, "HSE06, relaxed": 3.68}, "0": {"r²SCAN": 3.97, "HSE06": 3.84, "DD-PBE0": 3.91, "HISS": 4.46, "HSE06, relaxed": 3.83}}, "energy_of_filling_it_from_H₂,_for_each_H,_with_electrons_at_the_conduction_edge_eV": {"from charge 0 to +1": {"r²SCAN": -0.95, "HSE06": -0.76, "DD-PBE0": -0.44, "HISS": -0.69, "HSE06, relaxed": -0.73}, "from charge +2 to +1": {"r²SCAN": -0.49, "HSE06": -0.54, "DD-PBE0": -0.91, "HISS": -0.81, "HSE06, relaxed": -0.57}}, "notes": ["At charge 0, in r²SCAN, the highest filled level lies over the conduction edge or within 0.6 eV of it, so in a larger cell the band may take its electrons.", "At charge 0, the form given is a separate and much higher structure, and not the lowest charge's form with one electron fewer, so no level is taken from it.", "At charge −1, in r²SCAN and HSE06, the highest filled level lies over the conduction edge or within 0.3 eV of it, so in a larger cell the band may take its electrons.", "At charge −1, a start whose charge was trapped further off, and so doesn't count as this defect's, lay 0.4 eV lower in the search.", "At charge −1, the film doesn't go back once the defect is undone, but in r²SCAN stays 0.10 eV over where it began."], "note_on_the_runs": "A run of rough relaxations has up to four, with the time of all and the steps of the longest.", "run_times": ["rough r²SCAN relaxations of a search, in our DFT code, 14 runs (171 atoms): 64 to 362 s each on 8 vCPUs (AMD EPYC).", "relaxations with a learned potential, and not DFT, 2 runs (171 atoms): 6 to 9 s each on one shared H100.", "rough r²SCAN relaxations of a search, in our DFT code, 59 runs (171 atoms): 169 to 1,386 s each on 4 vCPUs (AMD EPYC, AMD EPYC 9755, Intel Xeon).", "r²SCAN relaxation and single point, in our DFT code, 5 runs (171 atoms): 170 to 946 s each on 8 vCPUs (AMD EPYC, AMD EPYC 9755).", "single points in HSE06, DD-PBE0, HISS, with the search for lower states, in our DFT code, 3 runs (171 atoms): 43 to 142 s each on one H100.", "HSE06 relaxation and single point, in our DFT code, 3 runs (171 atoms): 27 to 62 s each on one H100.", "single points in HSE06, DD-PBE0, HISS, with the search for lower states, in our DFT code, 2 runs (171 atoms): 39 to 41 s each on one H200.", "HSE06 relaxation and single point, in our DFT code, 2 runs (171 atoms): 23 to 28 s each on one H200.", "r²SCAN force constants by finite differences, in our DFT code, 3 runs (171 atoms): 183 to 375 s each on 8 vCPUs (AMD EPYC, AMD EPYC 9755).", "the molecule O₂ in each method, in our DFT code (2 atoms): 291 s on 8 vCPUs (AMD EPYC).", "the molecule H₂ in each method, in our DFT code (2 atoms): 179 s on 8 vCPUs (AMD EPYC).", "r²SCAN relaxation and single point, in our DFT code (171 atoms): 13 s on one H200.", "single points in r²SCAN, HSE06, DD-PBE0, HISS, with the search for lower states, in our DFT code (171 atoms): 138 s on one H200.", "single points in HSE06, with the search for lower states, in our DFT code (171 atoms): 36 s on one H200."]}